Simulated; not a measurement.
{"formula": "Pt2RhGa", "space_group": "P4/mmm", "property": "plasma frequency and Fermi velocity", "method": {"name": "r²SCAN", "program": "The DFT code and BoltzTraP2 26.3.1", "known_error": "In our tests on 28 metals, its plasma frequencies missed the measured ones by 13% in the median and were mostly too high, most of all in the magnets Fe and FeSn, at 1.7 and 2.6 times the measured."}, "notes": ["BoltzTraP2 interpolated the bands from 320 irreducible k-points. The sums over the Fermi surface are at 300 K, without spin–orbit coupling. The plasma frequency is Drude's, unscreened. All electrons are taken to have one mean free path λ, which isn't calculated. Correlations that make electrons heavier are left out."], "structure": {"cell": {"a": 3.833, "c": 3.96}, "sites": [["Pt", "2e", 0, 0.5, 0.5], ["Rh", "1a", 0, 0, 0], ["Ga", "1c", 0.5, 0.5, 0]], "relaxed_in": "r²SCAN", "starting_structure": "a calculated one from the Alexandria database"}, "values": {"plasma_frequency_eV": 5.64, "rms_fermi_velocity_1e5_m_per_s": 5.2, "resistivity_times_mean_free_path_1e-16_ohm_m2": 8.33, "lowest_plasma_frequency_eV": 5.1, "highest_plasma_frequency_eV": 5.9, "resistivity_times_mean_free_path_along_best_axis_1e-16_ohm_m2": 7.82, "resistivity_times_mean_free_path_along_worst_axis_1e-16_ohm_m2": 9.57}, "ground_state": {"method": "r²SCAN", "program": "dft", "energy_above_hull_meV_per_atom": 27, "magnetic_order": "none"}, "notes_on_the_results": {"notes": ["The plasma frequency is 5.90 eV in the ab plane and 5.10 along c, with a root mean square of 5.64. On their own k-mesh, these sums have 0.66 states per eV and atom at the Fermi level.", "The resistivity times λ is 7.82 × 10⁻¹⁶ Ω m² in the ab plane and 9.57 along c, with a harmonic mean of 8.33.", "The remaining notes are on the crystal's structure and ground state.", "Another structure of this formula, one from Alexandria in space group Fmmm, lies 23 meV per atom below the crystal."]}, "run_times": {"this_property": ["r²SCAN single point with band energies, 3 runs (4 atoms, 700 k-points): from 7 s (bands at 128 k-points) to 12 s (bands at 320 k-points) on 4 vCPUs, summing to 27 s.", "BoltzTraP2, band interpolation and Boltzmann transport, 2 runs (4 atoms): 5 s (5 bands, 128 irreducible k-points) and 6 s (6 bands, 320 irreducible k-points) on 4 vCPUs (AMD EPYC).", "Together these used 2.5 vCPU-minutes."]}}